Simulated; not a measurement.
{"formula": "C11H15N5O3", "space_group": "P-1", "property": "electric field gradients and quadrupole couplings", "method": {"name": "r²SCAN+rVV10", "program": "dft", "known_error": "In our tests on 74 crystals, 83 quadrupole couplings of various elements lay typically 10% from the measured ones, and within 25% four times in five, though small ones can be far off."}, "notes": ["The gradients are for atoms at rest. Vzz is the tensor's principal value of largest size. A coupling is the size of eQVzz/h, for the isotope's tabulated quadrupole moment Q (Stone, IAEA, INDC(NDS)-0833, 2021). A site's number counts its element's sites in the structure's order.", "Our tests had no ²H, and no ¹⁴N in a molecule. Where water or a CH₃, NH₃ or NH₄ group turns, a measured coupling is an average, and can be far smaller.", "The remaining notes are on the crystal's structure and ground state.", "In a crystal of molecules, the gap in r²SCAN+rVV10 was typically 35 to 45% narrower than by G₀W₀ in our tests."], "caution": "Some of these results are doubtful; see the notes after them.", "values": {"sites": {"C1": {"Vzz_1e21_V_per_m2": 3.6, "asymmetry": 0.14}, "C2": {"Vzz_1e21_V_per_m2": -2.9, "asymmetry": 0.63}, "C3": {"Vzz_1e21_V_per_m2": -3.08, "asymmetry": 0.69}, "C4": {"Vzz_1e21_V_per_m2": -0.7, "asymmetry": 0.68}, "C5": {"Vzz_1e21_V_per_m2": -0.73, "asymmetry": 0.2}, "C6": {"Vzz_1e21_V_per_m2": 2.04, "asymmetry": 0.63}, "C7": {"Vzz_1e21_V_per_m2": -3.11, "asymmetry": 0.69}, "C8": {"Vzz_1e21_V_per_m2": 3.81, "asymmetry": 0.1}, "C9": {"Vzz_1e21_V_per_m2": -2.89, "asymmetry": 0.61}, "C10": {"Vzz_1e21_V_per_m2": -0.81, "asymmetry": 0.68}, "C11": {"Vzz_1e21_V_per_m2": 3.58, "asymmetry": 0.12}, "H1": {"Vzz_1e21_V_per_m2": 2.72, "asymmetry": 0.07, "isotope": "2H", "quadrupole_coupling_size_MHz": 0.188, "highest_NQR_line_MHz": 0.144}, "H2": {"Vzz_1e21_V_per_m2": 3.29, "asymmetry": 0.19, "isotope": "2H", "quadrupole_coupling_size_MHz": 0.228, "highest_NQR_line_MHz": 0.181}, "H3": {"Vzz_1e21_V_per_m2": 3.05, "asymmetry": 0.19, "isotope": "2H", "quadrupole_coupling_size_MHz": 0.21, "highest_NQR_line_MHz": 0.168}, "H4": {"Vzz_1e21_V_per_m2": 2.83, "asymmetry": 0.06, "isotope": "2H", "quadrupole_coupling_size_MHz": 0.195, "highest_NQR_line_MHz": 0.149}, "H5": {"Vzz_1e21_V_per_m2": 2.92, "asymmetry": 0.11, "isotope": "2H", "quadrupole_coupling_size_MHz": 0.202, "highest_NQR_line_MHz": 0.157}, "H6": {"Vzz_1e21_V_per_m2": 2.72, "asymmetry": 0.22, "isotope": "2H", "quadrupole_coupling_size_MHz": 0.188, "highest_NQR_line_MHz": 0.151}, "H7": {"Vzz_1e21_V_per_m2": 2.75, "asymmetry": 0.09, "isotope": "2H", "quadrupole_coupling_size_MHz": 0.19, "highest_NQR_line_MHz": 0.147}, "H8": {"Vzz_1e21_V_per_m2": 2.98, "asymmetry": 0.11, "isotope": "2H", "quadrupole_coupling_size_MHz": 0.206, "highest_NQR_line_MHz": 0.16}, "H9": {"Vzz_1e21_V_per_m2": 2.73, "asymmetry": 0.05, "isotope": "2H", "quadrupole_coupling_size_MHz": 0.188, "highest_NQR_line_MHz": 0.144}, "H10": {"Vzz_1e21_V_per_m2": 2.86, "asymmetry": 0.05, "isotope": "2H", "quadrupole_coupling_size_MHz": 0.198, "highest_NQR_line_MHz": 0.151}, "H11": {"Vzz_1e21_V_per_m2": 3.08, "asymmetry": 0.21, "isotope": "2H", "quadrupole_coupling_size_MHz": 0.213, "highest_NQR_line_MHz": 0.171}, "H12": {"Vzz_1e21_V_per_m2": 2.81, "asymmetry": 0.06, "isotope": "2H", "quadrupole_coupling_size_MHz": 0.194, "highest_NQR_line_MHz": 0.148}, "H13": {"Vzz_1e21_V_per_m2": 2.94, "asymmetry": 0.11, "isotope": "2H", "quadrupole_coupling_size_MHz": 0.203, "highest_NQR_line_MHz": 0.158}, "H14": {"Vzz_1e21_V_per_m2": 2.76, "asymmetry": 0.07, "isotope": "2H", "quadrupole_coupling_size_MHz": 0.191, "highest_NQR_line_MHz": 0.147}, "H15": {"Vzz_1e21_V_per_m2": 3.1, "asymmetry": 0.19, "isotope": "2H", "quadrupole_coupling_size_MHz": 0.215, "highest_NQR_line_MHz": 0.171}, "O1": {"Vzz_1e21_V_per_m2": -12.8, "asymmetry": 0.84, "isotope": "17O", "quadrupole_coupling_size_MHz": 7.93, "highest_NQR_line_MHz": 2.15}, "O2": {"Vzz_1e21_V_per_m2": -13.8, "asymmetry": 0.57, "isotope": "17O", "quadrupole_coupling_size_MHz": 8.51, "highest_NQR_line_MHz": 2.42}, "O3": {"Vzz_1e21_V_per_m2": -12.7, "asymmetry": 0.83, "isotope": "17O", "quadrupole_coupling_size_MHz": 7.86, "highest_NQR_line_MHz": 2.14}, "N1": {"Vzz_1e21_V_per_m2": -7.37, "asymmetry": 0.46, "Vzz_axis": "at 79° to the line to its nearest atom, an H", "isotope": "14N", "quadrupole_coupling_size_MHz": 3.64, "highest_NQR_line_MHz": 3.16}, "N2": {"Vzz_1e21_V_per_m2": -7.84, "asymmetry": 0.09, "Vzz_axis": "at 88° to its shortest bond (to C)", "isotope": "14N", "quadrupole_coupling_size_MHz": 3.88, "highest_NQR_line_MHz": 2.99}, "N3": {"Vzz_1e21_V_per_m2": -5.94, "asymmetry": 0.47, "Vzz_axis": "at 88° to the line to its nearest atom, an H", "isotope": "14N", "quadrupole_coupling_size_MHz": 2.94, "highest_NQR_line_MHz": 2.55}, "N4": {"Vzz_1e21_V_per_m2": -7.94, "asymmetry": 0.09, "Vzz_axis": "at 89° to its shortest bond (to C)", "isotope": "14N", "quadrupole_coupling_size_MHz": 3.93, "highest_NQR_line_MHz": 3.03}, "N5": {"Vzz_1e21_V_per_m2": -7.31, "asymmetry": 0.43, "Vzz_axis": "at 87° to the line to its nearest atom, an H", "isotope": "14N", "quadrupole_coupling_size_MHz": 3.61, "highest_NQR_line_MHz": 3.1}}}, "structure": {"cell": {"a": 6.886, "b": 9.47, "c": 9.612, "alpha": 91.03, "beta": 107.51, "gamma": 94.2}, "sites": [["C", "2i", 0.0978, 0.0468, 0.178], ["C", "2i", 0.1143, 0.4869, 0.8361], ["C", "2i", 0.1519, 0.1535, 0.4258], ["C", "2i", 0.165, 0.3913, 0.9472], ["C", "2i", 0.224, 0.1378, 0.5763], ["C", "2i", 0.2339, 0.9117, 0.3893], ["C", "2i", 0.3026, 0.0133, 0.6368], ["C", "2i", 0.2885, 0.4422, 0.084], ["C", "2i", 0.3198, 0.6754, 0.9981], ["C", "2i", 0.3677, 0.582, 0.1121], ["C", "2i", 0.3783, 0.7672, 0.5924], ["H", "2i", 0.0553, 1.0068, 0.8655], ["H", "2i", 0.0617, 0.465, 0.3638], ["H", "2i", 0.0943, 0.6401, 0.3155], ["H", "2i", 0.0929, 0.1578, 0.1516], ["H", "2i", 0.1021, 0.2823, 0.9247], ["H", "2i", 0.1312, 0.6945, 0.7868], ["H", "2i", 0.2026, 0.9961, 0.1319], ["H", "2i", 0.2119, 0.2237, 0.6481], ["H", "2i", 0.2487, 0.6899, 0.5826], ["H", "2i", 0.3226, 0.3701, 0.173], ["H", "2i", 0.366, 0.8693, 0.9162], ["H", "2i", 0.4666, 0.7852, 0.7065], ["H", "2i", 0.4628, 0.6216, 0.2188], ["H", "2i", 0.473, 0.7288, 0.5297], ["H", "2i", 0.4817, 0.858, 0.1031], ["O", "2i", 0.0745, 0.2613, 0.3651], ["O", "2i", 0.2276, 0.8097, 0.3059], ["O", "2i", 0.3675, 0.9929, 0.7712], ["N", "2i", 0.0055, 0.5466, 0.3009], ["N", "2i", 0.17, 0.0394, 0.3363], ["N", "2i", 0.1926, 0.6244, 0.8658], ["N", "2i", 0.3071, 0.9027, 0.5381], ["N", "2i", 0.3875, 0.8119, 0.0076]], "relaxed_in": "r²SCAN+rVV10", "starting_structure": "a measured one from the Crystallography Open Database"}, "ground_state": {"method": "r²SCAN+rVV10", "program": "dft", "energy_above_hull_meV_per_atom": 133, "magnetic_order": "none"}, "notes_on_the_results": {"notes": ["By Löwdin's projections, N1's p orbital along the axis of Vzz holds 1.67 electrons, and the two across it 1.29 each on average; N2's p orbital along the axis of Vzz holds 1.56 electrons, and the two across it 1.19 each on average; N4's p orbital along the axis of Vzz holds 1.56 electrons, and the two across it 1.19 each on average. These counts move charge from anions to cations, so they compare only between sites with like neighbours, and to about 0.03 electron. In our tests such counts followed large changes of a gradient, but not always those of about 10%.", "Where the asymmetry is near 1, Vzz's sign and axis say little.", "The remaining notes are on the crystal's structure and ground state.", "Its volume ends 6% smaller than in the measured structure from which it began. The calculation leaves out thermal and zero-point expansion."]}, "run_times": {"this_property": ["r²SCAN+rVV10 single point with electric field gradients (68 atoms, 80 k-points): 22 s on 16 vCPUs (AMD EPYC).", "r²SCAN+rVV10 single point (68 atoms, 80 k-points): 67 s on 16 vCPUs (Intel Xeon).", "Together these used 24 vCPU-minutes."]}}